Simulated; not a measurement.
{"formula": "C18H10N4", "space_group": "C2/c", "property": "Bader charges", "method": {"name": "r²SCAN+rVV10, with Bader's analysis of the density", "program": "our DFT code", "known_error": "In our tests on over 100 crystals, our DFT code's and VASP's mean charges of an element differed by 0.01 e in the median, and by about 0.3 e at most, in perchlorates, where our DFT code's match a calculation with all the electrons."}, "notes": ["Sites are numbered by element in the order of the structure's list, and are given only where an element's atoms differ by 0.05 e or more.", "A Bader charge is not an oxidation state: in a salt it's usually smaller, and in an alloy it also counts how the atoms share the space.", "Our own script averages the atoms' charges, and gives any maximum of the density on a bond between two like atoms of a non-metal or metalloid to those atoms.", "The remaining notes are on the crystal's structure and ground state.", "In a crystal of molecules, the gap in r²SCAN+rVV10 was typically 35 to 45% narrower than by G₀W₀ in our tests."], "values": {"mean_charges_e": {"C": 0.23, "H": 0.09, "N": -1.27}, "charges_of_unlike_sites_e": {"C1": -0.03, "C2": -0.01, "C3": -0.02, "C4": -0.03, "C5": -0.03, "C6": -0.02, "C7": 1.01, "C8": 0.19, "C9": 1.01, "H1": 0.05, "H2": 0.06, "H3": 0.08, "H4": 0.08, "H5": 0.2}, "mean_basin_volumes_Å3": {"C": 10.2, "H": 6.1, "N": 22.1}}, "structure": {"cell": {"a": 25.661, "b": 6.617, "c": 7.979, "beta": 99.32}, "sites": [["C", "8f", 0.0217, 0.2365, 0.486], ["C", "8f", 0.0241, 0.272, 0.3144], ["C", "8f", 0.0672, 0.2218, 0.6057], ["C", "8f", 0.0742, 0.2968, 0.2685], ["C", "8f", 0.1165, 0.2429, 0.5566], ["C", "8f", 0.1198, 0.2815, 0.3873], ["C", "8f", 0.1595, 0.2183, 0.8598], ["C", "8f", 0.167, 0.206, 0.6827], ["C", "8f", 0.2106, 0.3383, 0.6567], ["H", "8f", 0.0161, 0.2136, 0.9733], ["H", "8f", 0.0642, 0.1905, 0.7371], ["H", "8f", 0.0783, 0.3278, 0.1383], ["H", "8f", 0.1579, 0.2975, 0.3463], ["H", "8f", 0.1803, 0.0503, 0.6637], ["N", "8f", 0.1528, 0.2265, 0.9989], ["N", "8f", 0.2452, 0.4395, 0.633]], "relaxed_in": "r²SCAN+rVV10", "starting_structure": "a measured one from the Crystallography Open Database"}, "ground_state": {"method": "r²SCAN+rVV10", "program": "our DFT code", "energy_above_hull_meV_per_atom": 322, "magnetic_order": "none"}, "notes_on_the_results": {"notes": ["The remaining notes are on the crystal's structure and ground state.", "Its volume ends 8% smaller and its cell's b ends 7% shorter than in the measured structure from which it began. The calculation leaves out thermal and zero-point expansion."]}, "run_times": {"this_property": ["Our DFT code, r²SCAN+rVV10 single point with Bader charges (64 atoms, 64 k-points): 34 s on 16 vCPUs (Intel Xeon)."]}}